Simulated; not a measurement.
{"formula": "C10H8N2O4S", "space_group": "P-1", "property": "relaxed structure and formation energy", "method": {"name": "r²SCAN+rVV10", "program": "dft", "known_error": "On molecular and organic crystals with hydrogen in our tests, none with a Hubbard U, it put 14 formation energies 0.1 eV per atom below their measured enthalpies, and made volumes 5% too small, on average. Its competing phases and elements may have used any of our builds. Put on one zero, their energies agreed within 0.13 meV per atom in nine of ten, but about one magnetic run in fifty ended in another state."}, "notes": ["The hull is built from a list of measured and predicted phases of these elements, in the same method. Most of those were relaxed by a learned potential and then loosely by DFT, which in a few left the potential's cell as it was.", "The formation energy leaves out zero-point energy, which matters with so much hydrogen, and in our tests those of compounds rich in N–H bonds lay 0.06 to 0.19 eV per atom below their measured enthalpies.", "The cohesive energy is relative to free atoms, and not to free molecules.", "An organic compound can lie far above the hull and still keep, since its bonds change only over high barriers.", "The groups are judged by their atoms' distances, and leave out bonds to metals.", "A label such as C1 counts that element's sites, in the structure's order.", "The formation energy is relative to graphite, H₂ molecules, O₂ molecules, N₂ molecules and orthorhombic S₈.", "Our list of phases has no other structure of this formula, so none was compared.", "In a crystal of molecules, the gap in r²SCAN+rVV10 was typically 35 to 45% narrower than by G₀W₀ in our tests."], "values": {"formation_energy_eV_per_atom": -0.188, "energy_above_hull_meV_per_atom": 364, "cohesive_energy_eV_per_atom": 4.98, "band_gap_eV": 2.25, "gap_is_direct": false, "least_direct_gap_eV": 2.28, "density_g_per_cm3": 1.67, "volume_Å3_per_atom": 10.04, "magnetic_order": "none", "covalent_groups_of_non_metals_per_formula_unit": {"C5H6N": 1, "C5H2NO4S": 1}, "dimensions_of_bonding": 0, "is_polar": false, "nearest_neighbours_Å": {"C–H": 1.08, "H–N": 1.09, "O–N": 1.23, "C–O": 1.24, "C–C": 1.38, "C–S": 1.71}, "neighbours": {"C1, C3, C4, C5 and C6": "1 H at 1.08 Å and 2 C at 1.38 to 1.40 Å (C–C–C 111 to 120°)", "C2 and C7": "1 H at 1.08 Å, 1 N at 1.34 Å and 1 C at 1.38 Å (N–C–C 120°)", "C8": "1 C at 1.38 Å, 1 N at 1.41 Å (C–C–N 127°) and 1 S at 1.71 Å", "C9": "2 O at 1.24 and 1.27 Å (127° apart) and 1 C at 1.49 Å", "C10": "2 C at 1.38 and 1.49 Å (129° apart) and 1 S at 1.71 Å", "H1, H2, H3, H4, H6, H7 and H8": "1 C at 1.08 Å", "H5": "1 N at 1.09 Å, facing 1 O at 1.53 Å (N–H···O 178°)", "O1 and O4": "1 C at 1.24 to 1.27 Å", "O2 and O3": "1 N at 1.23 to 1.24 Å", "N1": "1 H at 1.09 Å and 2 C at 1.34 Å (C–N–C 122°)", "N2": "2 O at 1.23 and 1.24 Å (124° apart) and 1 C at 1.41 Å", "S": "2 C at 1.71 Å (90° apart)"}, "lowest_mixture_of_other_formulas": [{"formula": "(NH4)2SO4", "space_group": "Pna2_1", "share_of_atoms": 0.6, "formation_energy_eV_per_atom": -0.92, "structure_is_from": "the Materials Project"}, {"formula": "C", "share_of_atoms": 0.4}], "energy_above_that_mixture_meV_per_atom": 364}, "structure": {"cell": {"a": 5.999, "b": 6.955, "c": 13.151, "alpha": 78.37, "beta": 81.15, "gamma": 69.71}, "sites": [["C", "2i", 0.0217, 0.0308, 0.2696], ["C", "2i", 0.0474, 0.215, 0.5842], ["C", "2i", 0.115, 0.0904, 0.6776], ["C", "2i", 0.2229, 0.0252, 0.3117], ["C", "2i", 0.2331, 0.6512, 0.0995], ["C", "2i", 0.2472, 0.545, 0.2023], ["C", "2i", 0.2819, 0.899, 0.4056], ["C", "2i", 0.4369, 0.7025, 0.0638], ["C", "2i", 0.4608, 0.5808, 0.6531], ["C", "2i", 0.4575, 0.5215, 0.2417], ["H", "2i", 0.0269, 0.8725, 0.8044], ["H", "2i", 0.0864, 0.6892, 0.0523], ["H", "2i", 0.1456, 0.3122, 0.5381], ["H", "2i", 0.1095, 0.489, 0.2483], ["H", "2i", 0.1999, 0.6855, 0.5282], ["H", "2i", 0.2698, 0.0914, 0.7098], ["H", "2i", 0.3323, 0.118, 0.2727], ["H", "2i", 0.433, 0.8845, 0.4457], ["O", "2i", 0.2723, 0.555, 0.6339], ["O", "2i", 0.3118, 0.1732, 0.0568], ["O", "2i", 0.3407, 0.8574, 0.8993], ["O", "2i", 0.4203, 0.3185, 0.405], ["N", "2i", 0.1474, 0.7833, 0.4546], ["N", "2i", 0.4905, 0.802, 0.9627], ["S", "2i", 0.3587, 0.3723, 0.8462]], "relaxed_in": "r²SCAN+rVV10", "before_relaxation": {"source": "a measured one from the Crystallography Open Database", "space_group": "P-1", "cell": {"a": 6.094, "b": 7.339, "c": 13.296, "alpha": 77.3, "beta": 81.52, "gamma": 71}, "sites": [["C", "2i", 0.0269, 0.0108, 0.2726], ["C", "2i", 0.0408, 0.2227, 0.5825], ["C", "2i", 0.1035, 0.1077, 0.6756], ["C", "2i", 0.2184, 0.0107, 0.3153], ["C", "2i", 0.2435, 0.6453, 0.0995], ["C", "2i", 0.2577, 0.5392, 0.2008], ["C", "2i", 0.2746, 0.8937, 0.4084], ["C", "2i", 0.4401, 0.6972, 0.0652], ["C", "2i", 0.4587, 0.5881, 0.6554], ["C", "2i", 0.4616, 0.5149, 0.2404], ["H", "2i", 0.0143, 0.9098, 0.7908], ["H", "2i", 0.1167, 0.676, 0.0608], ["H", "2i", 0.1285, 0.3031, 0.547], ["H", "2i", 0.1402, 0.4905, 0.2374], ["H", "2i", 0.1836, 0.7065, 0.5164], ["H", "2i", 0.2335, 0.1094, 0.7038], ["H", "2i", 0.3089, 0.0896, 0.2811], ["H", "2i", 0.404, 0.8932, 0.438], ["O", "2i", 0.2695, 0.569, 0.6359], ["O", "2i", 0.3163, 0.1738, 0.0549], ["O", "2i", 0.3425, 0.8584, 0.9029], ["O", "2i", 0.4218, 0.318, 0.4022], ["N", "2i", 0.1456, 0.7797, 0.4577], ["N", "2i", 0.4907, 0.8011, 0.9645], ["S", "2i", 0.3577, 0.3781, 0.8463]]}}, "measured": ["Measured at 298 K: a = 6.094 Å, b = 7.339 Å, c = 13.296 Å, α = 77.30°, β = 81.52° and γ = 71.00° (Yang et al., Acta Crystallographica E, 2010; COD 2226079). The relaxed volume is 8.2% smaller. In the measured cell, the relaxed fractional coordinates put every atom but H within 0.14 Å of its measured place, and every H within 0.29 Å. A measured place of H is often rough, above all where it was found with X-rays, which hardly see H and put it too near the atom that it is bonded to."], "notes_on_the_results": {"notes": ["DFT reaches this structure both by itself and after a learned potential has taken the relaxation's first steps. No distortion of lower symmetry was looked for, except any that an order of spins or orbitals brings, so the crystal may be unstable against one.", "Its volume ends 8% smaller than in the measured structure from which it began. The calculation leaves out thermal and zero-point expansion.", "The strongest bonds, judged by their lengths, form separate C₅H₂O₄NS and C₅H₆N groups, and the shortest contact between those is H–O at 1.53 Å. Between atoms other than H it is O–N at 2.62 Å.", "No moments survive from a start with parallel spins.", "The band gap is indirect, from a point near k = (0.06, 0.31, −0.07) to a point near k = (0.25, −0.25, 0.39). The least direct gap lies at a point near k = (0.14, 0.56, 0.22). Here k is in the reciprocal axes of the conventional cell."]}, "run_times": {"relaxation_and_ground_state": ["The learned potential PET-MAD, first guess at the structure, which DFT may not use (50 atoms): 24 s on 4 vCPUs (Intel Xeon).", "r²SCAN+rVV10 single point, 2 runs (50 atoms, 18 k-points, spin-polarised): 7 to 29 s each on 16 vCPUs.", "r²SCAN+rVV10 relaxation, 5 runs (50 atoms): from 16 s (12 k-points, 10 steps) to 42 s (18 k-points, 14 steps) on 16 vCPUs (Intel Xeon), summing to 2.3 min.", "r²SCAN+rVV10 single point with band energies, 3 runs (50 atoms, 24 k-points): from 12 s (bands at 15 k-points) to 49 s (bands at 114 k-points) on 16 vCPUs (Intel Xeon), summing to 84 s.", "Together these used 71 vCPU-minutes."]}}